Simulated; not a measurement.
{"formula": "AlVO4", "space_group": "C2/m", "property": "Bader charges", "method": {"name": "r²SCAN, with Bader's analysis of the density", "program": "our DFT code", "known_error": "In our tests on over 100 crystals, our DFT code's and VASP's mean charges of an element differed by 0.01 e in the median, and by about 0.3 e at most, in perchlorates, where our DFT code's match a calculation with all the electrons."}, "notes": ["Sites are numbered by element in the order of the structure's list, and are given only where an element's atoms differ by 0.05 e or more.", "A Bader charge is not an oxidation state: in a salt it's usually smaller, and in an alloy it also counts how the atoms share the space.", "Our own script averages the atoms' charges, and gives any maximum of the density on a bond between two like atoms of a non-metal or metalloid to those atoms.", "The remaining notes are on the crystal's structure and ground state.", "In our tests on thirteen oxides of pentavalent V, the gap in r²SCAN was from 13% narrower than the measured one to 30% wider, and more often wider."], "caution": "The crystal's structure or ground state is in some doubt; see the notes after the results.", "values": {"mean_charges_e": {"Al": 2.6, "V": 2.35, "O": -1.24}, "charges_of_unlike_sites_e": {"O1": -1.14, "O2": -1.03, "O3": -1.57, "O4": -1.21}, "mean_basin_volumes_Å3": {"Al": 3.1, "V": 6.6, "O": 13.4}}, "structure": {"cell": {"a": 11.665, "b": 3.601, "c": 6.372, "beta": 107.87}, "sites": [["Al", "4i", 0.2053, 0, 0.3179], ["V", "4i", 0.1012, 0, 0.7386], ["O", "4i", 0.0515, 0, 0.3465], ["O", "4i", 0.1405, 0, 0.0088], ["O", "4i", 0.2616, 0, 0.6476], ["O", "4i", 0.3667, 0, 0.3027]], "relaxed_in": "r²SCAN", "starting_structure": "a calculated one from the Alexandria database"}, "ground_state": {"method": "r²SCAN", "program": "our DFT code", "energy_above_hull_meV_per_atom": 11, "magnetic_order": "none"}, "notes_on_the_results": {"notes": ["The remaining notes are on the crystal's structure and ground state.", "The crystal lies 11 meV per atom above another structure of this formula, one from the Materials Project in space group P-1."]}, "run_times": {"this_property": ["Our DFT code, r²SCAN single point with Bader charges (12 atoms, 300 k-points): 16 s on 4 vCPUs (AMD EPYC)."]}}